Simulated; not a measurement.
{"formula": "Ag25Bi3O18", "space_group": "P-3", "property": "point defect", "of": {"defect": "Bi vacancy", "site": ["Bi", "1b", 0, 0, 0.5]}, "method": {"name": "r²SCAN supercell at one k-point, searched from several starting structures in PBEsol, corrected for its size, and set against HSE06's band edges", "program": "VASP 6.6.1, with our DFT code for the band edges and the permittivity, and pydefect 0.10.1 for the correction", "known_error": "This sort of defect wasn't checked systematically, but donors' levels deeper than 0.1 eV were 0.4 eV from measured ones on average, and anion vacancies' 0.6 eV; formation energies were 0.5 eV off for Schottky and Frenkel pairs, nearly all in halides, and a like calculation of neutral oxygen vacancies was 0.8 eV off."}, "notes": ["Two or more of the vacancy's holes can bond the anions around it in many ways, and the search began from few of those. In our tests on cations' vacancies a wider one lowered some states by over 1 eV, and changed the stable charges of 25 of 38, mostly by adding a positive one low in the gap. So at the charges that hold that many holes the energy may be too high, and a stable charge or a level may be missing or wrong.", "Each charge's spin was chosen at a k-point that splits degenerate levels, and in PBEsol unless another came close there, so a higher one may be the true one. Only the nearest neighbours are listed, so longer bonds may be left out.", "The remaining notes are on the crystal's structure and ground state.", "r²SCAN puts Cu's and Ag's filled d levels too high, so such a compound's gap is typically 0.8 to 1.5 eV too narrow, and can close."], "caution": "Some of these results are doubtful; see the notes after them.", "values": {"host_band_gap_eV": 1.1, "stable_charges": [1, -1], "further_charges_may_be_stable": true, "transition_levels": [{"charges": "+1/-1", "above_valence_band_eV": 0.86, "below_conduction_band_eV": 0.23}], "formation_energy_with_fermi_level_at_valence_band_top_eV": {"+1": 2.17, "-1": 3.9, "-3": 6.15}, "formation_energy_with_fermi_level_in_mid_gap_eV": 2.72, "growth_for_these_energies": {"chemical_potentials_from_elements_at_0_K_eV": {"Bi": -2.73}, "in_equilibrium_with": ["solid Ag₅BiO₄ from the Materials Project", "solid Ag₃O from the Materials Project"]}}, "structure": {"cell": {"a": 11.59, "c": 6.276}, "sites": [["Ag", "1a", 0, 0, 0], ["Ag", "3e", 0.5, 0, 0], ["Ag", "3f", 0.5, 0, 0.5], ["Ag", "6g", 0.0186, 0.2676, 0.1551], ["Ag", "6g", 0.0501, 0.7439, 0.3382], ["Ag", "6g", 0.234, 0.4831, 0.7465], ["Bi", "1b", 0, 0, 0.5], ["Bi", "2d", "1/3", "2/3", 0.2315], ["O", "6g", 0.0756, 0.1715, 0.7032], ["O", "6g", 0.1564, 0.4646, 0.0556], ["O", "6g", 0.1835, 0.6742, 0.4451]], "relaxed_in": "r²SCAN", "starting_structure": "a measured one from the Crystallography Open Database"}, "ground_state": {"method": "r²SCAN", "program": "our DFT code", "energy_above_hull_meV_per_atom": 0, "magnetic_order": "none"}, "notes_on_the_results": {"notes": ["Charges from +3 to −3 were calculated, in a supercell of 92 atoms whose images lie 11.6 Å apart. There, at one mean-value k-point, away from Γ, VASP relaxed 24 defect structures with PBEsol, and then, with r²SCAN, the best at each charge that the defect held. A relaxation stops, often at its first step in the second functional, once it is predicted to gain under 4 meV more in the first or 8 meV in the second, and that gain is counted. One that runs out of steps may have up to 50 meV left. The size correction (after Kumagai and Oba) uses a static permittivity taken as 14.0 to 14.9 by axis. In our DFT code's perturbation theory with r²SCAN a polar vibration is too near zero in frequency to fix the permittivity, and that vibration is taken as real and very soft. That functional gives this crystal a direct gap of only 0.43 eV, so the permittivity is a rough one, from a coarse k-mesh that avoids the points of high symmetry. Of two sites it is on the one that is lowest at a charge of +1, by 1.30 eV in PBEsol. Its other charges were started only there, and on another site its levels may differ.", "Aligned by the mean electrostatic potential, HSE06's valence-band top lies 0.62 eV below r²SCAN's, and its conduction-band bottom 0.12 eV above r²SCAN's, whose gap is 0.35 eV with the supercell's settings. These values leave out spin–orbit coupling, which hardly changes the ground state's gap. Unless it is said below, a deep level stays put while those edges move, so its depth changes by that edge's shift.", "The level (+1/−1) is where those two charges cross, but the charge 0 may be stable between them, since not every starting structure settled in the search for a distortion that traps its electron. The charge of −1 may not be stable at all, since the state at a charge of 0 may lie lower.", "At a charge of +1, one O atom nearby moves 1.0 Å away from the site, and then has 4 Ag at 2.06 to 2.52 Å, while 7 other O atoms move 0.6 to 1.0 Å away from the site. At a charge of −1, with four unpaired electrons and 44% of the atoms' spin on one Ag and four O, its 6 nearest O (at first 2.15 Å away) move by 0.4 to 0.8 Å outwards.", "At a charge of −3 it or the atoms near it can rearrange, but the best such structure that was found misses being stable by 0.06 eV where it comes nearest: its 6 nearest O (at first 2.15 Å away) move by up to 0.8 Å outwards and 0.1 Å inwards.", "By these energies the crystal can't form from O₂ at 1000 K and 1 bar (−1.10 eV for O), so the growth that needs the least of that gas is taken, whether or not it is the best.", "The spin isn't settled, since with no unpaired electrons the charge of −1 lies only about 0.08 eV higher than with four. Not every starting structure settled in the search for a distortion that traps an electron at a charge of +1, so a lower state at a charge of 0 may have been missed.", "These further numbers aren't settled. A state at a charge of 0 isn't counted, since a carrier might trap itself more deeply. If it is counted, then by r²SCAN's own states, at +1, 0, −1, −2 and −3, the metastable (+1/0) lies 0.23 eV below the conduction-band bottom.", "The remaining notes are on the crystal's structure and ground state.", "The ground state's band edges weren't searched for again with spin–orbit coupling, so its gap with that may be too wide."]}, "run_times": {"this_property": ["Our DFT code, r²SCAN single point (46 atoms, 16 k-points): 36 s on 4 vCPUs (Intel Xeon 6975P-C).", "Our DFT code, HSE06 single point with band energies (46 atoms, 9 k-points, bands at 1 k-point): 2.6 min on 32 vCPUs (AMD EPYC).", "Our DFT code, r²SCAN single point with band energies (46 atoms, 36 k-points, bands at 4 k-points): 46 s on 4 vCPUs (AMD EPYC 9R45).", "Our DFT code, r²SCAN DFPT permittivity and Born charges with their ground state (46 atoms, 16 k-points): 35 min on 16 vCPUs (AMD EPYC).", "Our DFT code, r²SCAN DFPT Γ-point phonons with their ground state (46 atoms, 16 k-points): 11 h on 16 vCPUs (AMD EPYC).", "pydefect, finite-size charge corrections, 28 runs: 2 to 3 s each on 4 vCPUs, summing to 63 s.", "Its runs, timed or not, include those on the perfect crystal, and any on an element, but not those behind its hull of competing phases."]}}